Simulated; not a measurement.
{"formula": "Fe4Rh", "space_group": "C2/m", "property": "magnetic ground state among collinear orders", "method": {"name": "r²SCAN", "program": "dft", "known_error": "On metals of V to Ni other than oxides and halides in our tests, it told rightly whether a magnet has a net moment or is an antiferromagnet in 82 of 96, made strong magnets' net moments 14% too large on average, and gave moments to 13 of 22 that have no magnetic order. Its competing phases and elements may have used any of our builds. Put on one zero, their energies agreed within 0.13 meV per atom in nine of ten, but about one magnetic run in fifty ended in another state."}, "notes": ["The moments are spins alone, and a site's is that within a sphere whose radius is about 0.4 of its atom's shortest bond.", "A label such as Fe1 counts that element's sites, in the structure's order.", "Moments that are too large can reverse the polarisation's sign, as they do in iron.", "Another structure of this formula, one from Alexandria in space group I4/m, lies 47 meV per atom below the crystal.", "r²SCAN puts the magnetic metals Cr, Fe and Co too low in energy beside many of their compounds, so one that has been made can seem unstable, most of all where that element is among its competing phases.", "In our tests r²SCAN made most magnetic metals' net moments too large, a few by over half. A weak moment can be several times too large, and even a large one may not be real."], "caution": "Some of these results are doubtful; see the notes after them.", "structure": {"cell": {"a": 11.891, "b": 4.08, "c": 2.594, "beta": 97.97}, "sites": [["Fe", "4i", 0.2031, 0, 0.8032], ["Fe", "4i", 0.3978, 0, 0.5905], ["Rh", "2a", 0, 0, 0]], "relaxed_in": "r²SCAN", "starting_structure": "a calculated one from the Alexandria database"}, "values": {"magnetic_order": "ferromagnetic", "kind_of_order_is_decided_in_this_method": true, "net_moment_μB_per_formula_unit": 12.22, "magnetisation_T": 2.29, "site_moments_μB": {"Fe1": 2.91, "Fe2": 2.99, "Rh": 1.01}, "spin_polarisation_at_fermi_level_percent": -38, "list_of_orders": [{"order": "parallel spins", "energy_meV_per_magnetic_atom": 0}, {"order": "spins opposed in none of the Fe1–Fe2 pairs at 2.45 Å, none of the Fe1–Fe1 pairs at 2.48 Å and all of the Fe2–Fe2 pairs at 2.54 Å (no moment on Rh)", "energy_meV_per_magnetic_atom": 114}, {"order": "spins opposed in none of the Fe1–Fe2 pairs at 2.45 Å, half of the Fe1–Fe1 pairs at 2.48 Å, half of the Fe2–Rh pairs at 2.53 Å and none of the Fe2–Fe2 pairs at 2.54 Å (0.3 μB on Rh)", "energy_meV_per_magnetic_atom": 206}, {"order": "spins opposed in all of the Fe1–Fe2 pairs at 2.45 Å, all of the Fe1–Fe1 pairs at 2.48 Å, none of the Fe2–Rh pairs at 2.53 Å and none of the Fe2–Fe2 pairs at 2.54 Å", "energy_meV_per_magnetic_atom": 261}]}, "measured": ["Measured on Fe0.8Rh0.2 (alloy): saturation moment per atom 2.42 μB."], "ground_state": {"method": "r²SCAN", "program": "dft", "energy_above_hull_meV_per_atom": 54}, "notes_on_the_results": {"notes": ["By their coarse meshes of k-points, the list's energies can be several meV off.", "The polarisation is averaged over about 0.1 eV, and is negative since it favours the minority spin.", "This is the lowest state found from 27 collinear starts. The list's distances and energies, per Fe, are from rougher runs with fewer k-points, on the structure relaxed from parallel spins. One opposed order ends in a cell of another shape, which differs from this one by a strain of up to 34%, and lies 10.1 meV per Fe above this state. That isn't a coupling of the spins. The list leaves out further states, from +212 up.", "The ground state leaves out spin–orbit coupling, which is strong on Rh, and can change or remove the moments, and with them the order and any gap."]}}